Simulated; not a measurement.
{"formula": "ErSi", "space_group": "Cmcm", "property": "relaxed structure and ground state", "method": {"name": "optB86b-vdW", "program": "VASP 6.6.1", "in_general": "The crystal is relaxed with density functional theory in VASP, a plane-wave PAW code, using optB86b-vdW, a nonlocal van der Waals functional, with spin. DFT starts from a learned potential's guess (PET-MAD or PET-OMat) where that lies near the starting structure, and from the starting structure too where the guess goes far. A few collinear magnetic orders are tried wherever a moment survives, and the relaxation keeps the starting symmetry unless such an order lowers it. All this is at 0 K, for perfectly ordered crystals, without zero-point energy, spin–orbit coupling or a Hubbard U. VASP gives the energies, forces and stresses, and our own optimiser moves the atoms and the cell, with the stress corrected for the finite cutoff.", "caveats": ["Holding 4f in the core can leave false steps in formation energy against La and Lu, which keep it in the valence. We haven't measured them in optB86b-vdW. A frozen 4f shell overstates the lanthanides' contraction. In our r²SCAN tests against measured cells, insulators' volumes were typically 2% too large with Pr or Nd and 1 to 2% too small with Dy to Tm, against 0.5% too large with Y, La or Lu.", "Our PAW files hold the 4f electrons of Er in the core, as those of a trivalent ion, so its 4f moments and levels are left out unless a method treats that shell by name."]}, "notes": ["Er is calculated as trivalent, with its 4f electrons held in the core, so their moment and levels are left out.", "Holding 4f in the core can leave false steps in formation energy against La and Lu, which keep it in the valence. We haven't measured them in optB86b-vdW. A frozen 4f shell overstates the lanthanides' contraction. In our r²SCAN tests against measured cells, insulators' volumes were typically 2% too large with Pr or Nd and 1 to 2% too small with Dy to Tm, against 0.5% too large with Y, La or Lu."], "values": {"volume_Å3_per_atom": 20.68, "density_g_per_cm3": 7.84, "formation_energy_eV_per_atom": -0.854, "band_gap_eV": 0.0, "magnetic_order_without_4f_moments": "none"}, "structure": {"cell": {"a": 4.207, "b": 10.382, "c": 3.787}, "sites": [["Er", "4c", 0, 0.1406, 0.25], ["Si", "4c", 0, 0.422, 0.25]], "relaxed_in": "optB86b-vdW", "starting_structure": "a measured one from the Crystallography Open Database", "before_relaxation": {"space_group": "Cmcm", "cell": {"a": 4.195, "b": 10.353, "c": 3.779}, "sites": [["Er", "4c", 0, 0.142, 0.25], ["Si", "4c", 0, 0.413, 0.25]]}}, "measured": ["Measured at an unlisted temperature: a = 4.195 Å, b = 10.353 Å and c = 3.779 Å (Thuéry et al., Journal of Magnetism and Magnetic Materials 109, 197, 1992; COD 1528129). The relaxed volume is 0.8% larger. In the measured cell, the relaxed fractional coordinates put every atom within 0.10 Å of its measured place."], "notes_on_the_results": {"notes": ["Relaxed ErSi: space group Cmcm, 4 atoms in the primitive cell, 20.68 Å³ per atom, 7.84 g/cm³", "Neighbours: Er has 7 Si (4 at 2.90, 1 at 2.92 and 2 at 3.10 Å) and 6 Er (2 at 3.48 and 4 at 3.63 Å). Si has 2 Si at 2.49 Å (99° apart) and 7 Er (4 at 2.90, 1 at 2.92 and 2 at 3.10 Å).", "Formation energy: −0.854 eV per atom, from hcp Er (space group P6_3/mmc) and Si (space group Fd-3m).", "Magnetism: no moments. No lower state came from starting with parallel spins. Er's 4f moment is left out, since its 4f electrons are held in the core.", "Band gap (optB86b-vdW): none, so it is a metal. The density of states at the Fermi level, averaged over about 0.1 eV, is 0.49 per eV per atom."]}, "run_times": {"this_calculation": ["VASP, optB86b-vdW single point, 3 runs (4 atoms, light settings): from 14 s (270 k-points) to 24 s (270 k-points, spin-polarised) on 16 vCPUs, summing to 59 s.", "The learned potential PET-OMat, finite-difference Hessian to precondition DFT's relaxation, 2 runs (4 atoms): 10 s each on 4 vCPUs (AMD EPYC).", "VASP, optB86b-vdW relaxation, 2 runs (4 atoms, 3 steps): 44 s (216 k-points) and 2.3 min (1,408 k-points) on 16 vCPUs (Intel Xeon).", "VASP, optB86b-vdW single point with band energies (4 atoms, 576 k-points, bands at 220 k-points): 42 s on 16 vCPUs (AMD EPYC).", "Together these used 77 vCPU-minutes."]}}